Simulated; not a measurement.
{"formula": "Ba6Bi2SbP", "space_group": "P2_1/c", "property": "spin–orbit splittings at the band edges", "method": {"name": "r²SCAN with spin–orbit coupling", "program": "dft", "known_error": "In our tests on 11 semiconductors with no atom heavier than tellurium, r²SCAN's split-off energies were typically 5% under the measured ones (in Carrier and Wei, arXiv:cond-mat/0403409), while its gaps are usually too narrow, and its spin splittings have had only one test against measurement (Sakano et al., arXiv:1205.3005)."}, "notes": ["The bands, and so the gap, were made self-consistent with spin–orbit coupling, with no atom moved.", "The crystal has an inversion, which with time reversal keeps every level twofold, so no band's spins are split.", "The remaining notes are on the crystal's structure and ground state.", "Without spin–orbit coupling, the gap in r²SCAN+rVV10 of a compound of Pb, Bi or Po can be far wider than the real one, as it is in PbTe and Bi₂Te₃.", "With spin–orbit coupling a gap in r²SCAN+rVV10 is usually too narrow, so it needn't be nearer the real one than the gap without."], "structure": {"cell": {"a": 8.42, "b": 9.091, "c": 14.648, "beta": 125.04}, "sites": [["Ba", "4e", 0.1304, 0.181, 0.4357], ["Ba", "4e", 0.2569, 0.6978, 0.4319], ["Ba", "4e", 0.3959, 0.0655, 0.2595], ["Bi", "4e", 0.2219, 0.0799, 0.7494], ["Sb", "2a", 0, 0, 0], ["P", "2d", 0.5, 0, 0.5]], "relaxed_in": "r²SCAN+rVV10", "starting_structure": "a calculated one from the Alexandria database"}, "values": {"r²SCAN_gap_without_the_coupling_eV": 1.0, "r²SCAN_gap_with_the_coupling_eV": 0.82, "valence_top_at": "Γ", "conduction_bottom_at": "Γ", "valence_spin_splitting_meV": 0, "valence_spin_splitting_coefficient_α_eV_Å": 0, "conduction_spin_splitting_meV": 0, "conduction_spin_splitting_coefficient_α_eV_Å": 0}, "ground_state": {"method": "r²SCAN+rVV10", "program": "dft", "energy_above_hull_meV_per_atom": 45, "magnetic_order": "none"}, "notes_on_the_results": {"notes": ["Without the coupling, neither edge is a threefold level that lies clear of the other bands, so no split-off energy is given."]}, "run_times": {"this_property": ["r²SCAN single point (20 atoms, 12 k-points): 22 s on 4 vCPUs (AMD EPYC).", "r²SCAN single point (20 atoms, 54 k-points): 15 s on 16 vCPUs (AMD EPYC).", "r²SCAN single point with band energies, 3 runs (20 atoms, 24 k-points): from 16 s (bands at 17 k-points) to 44 s (bands at 78 k-points) on 16 vCPUs (AMD EPYC), summing to 81 s.", "r²SCAN+SOC single point with band energies (20 atoms, 24 k-points, with a search for the band edges over many further k-points): 58 s on 16 vCPUs (AMD EPYC).", "Together these used 43 vCPU-minutes."]}}